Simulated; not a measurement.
{"formula": "Sm2Ti2O5S2", "space_group": "I4/mmm", "property": "point defect", "of": {"defect": "N on O's site", "site": ["O", "8g", 0, 0.5, 0.0972]}, "method": {"name": "DD-RSH-CAM supercell at one k-point, with the atoms held where r²SCAN left them after a search in PBEsol, and corrected for its size", "program": "VASP 6.6.1, with our DFT code for the band gap and the permittivities, and pydefect 0.10.1 for the correction", "known_error": "Four deep acceptors' levels were 0.4 to 1.2 eV deeper than measured."}, "notes": ["Charges from +1 to −1 were calculated, in a supercell of 99 atoms whose images lie 11.4 Å apart. There, at one mean-value k-point, away from Γ, VASP relaxed eleven defect structures with PBEsol, and then, with r²SCAN, the best at each charge that the defect held. A relaxation stops, often at its first step in the second functional, once it is predicted to gain under 4 meV more in the first or 8 meV in the second, and that gain is counted. One that runs out of steps may have up to 50 meV left. The size correction (after Kumagai and Oba) uses a static permittivity of 24 to 59 by axis. Of two sites it is on the one that is lowest at a charge of −1, by 0.03 eV in PBEsol. Its other charges were started only there, and on another site its levels may differ.", "Only the nearest neighbours are listed, so longer bonds may be left out.", "The remaining notes are on the crystal's structure and ground state.", "Sm is calculated as trivalent, with its 4f electrons held in the core, so their moment and levels are left out. Its PAW file is pslibrary's, regenerated with an added f projector that was set by agreement with VASP.", "Sm's empty 4f level may really lie below the conduction band, and narrow the gap.", "The gap in r²SCAN is typically 20 to 30% too narrow, by our tests."], "caution": "Some of these results are doubtful; see the notes after them.", "values": {"host_band_gap_eV": 2.7, "stable_charges": [1, -1], "further_charges_may_be_stable": true, "transition_levels": [{"charges": "+1/-1", "above_valence_band_eV": 0.05, "below_conduction_band_eV": 2.65}]}, "structure": {"cell": {"a": 3.816, "c": 23.136}, "sites": [["Sm", "4e", 0, 0, 0.3344], ["Ti", "4e", 0, 0, 0.0776], ["O", "2a", 0, 0, 0], ["O", "8g", 0, 0.5, 0.0972], ["S", "4e", 0, 0, 0.2038]], "relaxed_in": "r²SCAN", "starting_structure": "a measured one from the Crystallography Open Database"}, "ground_state": {"method": "r²SCAN", "program": "our DFT code", "energy_above_hull_meV_per_atom": 0, "magnetic_order_without_4f_moments": "none"}, "notes_on_the_results": {"notes": ["VASP then ran DD-RSH-CAM on four of the defect's structures and on the perfect cell, with the atoms held. Those are the states that were stable in r²SCAN or might become so, and the hybrid hasn't tested any other charge. The valence-band top is the perfect cell's highest level, moved by r²SCAN's step from its k-point to the true top, and the gap of 2.7 eV is DD-RSH-CAM's by our DFT code. The 4f electrons of Sm are held in the core, so any band edge, level or trapping that they would bring is left out. DD-RSH-CAM's share of exact exchange falls from 100% at short range to 16% at long range, which is the inverse of the crystal's electronic permittivity, and is half way between at 0.4 Å. Where a band edge is made of d levels whose shell isn't full, DD-RSH-CAM's gap can be far too wide: by 1 to 3 eV in the monoxides from MnO to NiO (Liu et al., 2020, J. Phys.: Condens. Matter 32, 015502). In our tests it is 0.7 eV too wide in TiO₂, whose shell is empty, and in LiCoO₂, whose cobalt has no moment, it is 6.5 eV where HSE06 gives 4.2.", "As the Fermi level rises through the gap, the defect's charge goes from +1 to −1. (+1/−1) lies 0.05 eV above the valence-band top and 2.65 eV below the conduction-band bottom. It takes more than one electron at once, but there the charge 0 lies 0.04 eV higher by a hydrogen-like estimate, so near that a negative U isn't shown.", "Counting from the valence-band top, the study from r²SCAN's energies, in HSE06's gap of 2.0 eV, has (0/−1) shallow, under 0.01 eV from the valence-band top by a hydrogen-like model.", "At a charge of −1, it has 2 Ti at 1.88 Å and 2 Sm at 2.48 Å, where O had 2 Ti at 1.96 Å and 2 Sm at 2.48 Å. At a charge of +1, it has 1 O at 1.47 Å, 2 Ti at 2.02 Å and 1 Sm at 2.54 Å, where O had 2 Ti at 1.96 Å and 2 Sm at 2.48 Å (of which 1 Sm is now 2.69 Å away), and one O atom has moved 1.2 Å towards the defect's site.", "These further numbers aren't settled. Another state at a charge of 0 isn't counted, since some of the charge is in a band. If it is counted, then by DD-RSH-CAM's own states, at +1, 0 and −1, (0/−1) lies 0.31 eV above the valence-band top. The energy of so spread a hole depends on the cell. At its one k-point, the perfect crystal's highest filled level lies 0.14 eV below the valence-band top, and the hole gains up to 0.25 eV by exchange with itself.", "A charge of 0 came out stable in r²SCAN, and here its energy is only an estimate, so the level that skips it may be false.", "The level (+1/−1) lies so near the valence-band top that the charge +1 may not be stable."]}, "run_times": {"this_property": ["Our DFT code, r²SCAN DFPT permittivity and Born charges with their ground state (11 atoms, 128 k-points, 512-point k-mesh for the field's response in a reduced basis, 1,536-point k-mesh for the sum of the electric susceptibility): 4.2 min on 16 vCPUs (Intel Xeon).", "Our DFT code, RPA@r²SCAN dielectric matrix at one q-point with its ground state (11 atoms, 9 k-points, 703 empty bands, 150 eV screening cutoff): 14 s on 16 vCPUs (AMD EPYC).", "Our DFT code, DD-RSH-CAM single point (11 atoms, 147 k-points): 59 s on 16 vCPUs (AMD EPYC).", "Our DFT code, DD-RSH-CAM's screened stand-in single point with band energies (11 atoms, 147 k-points, bands at 1 k-point): 72 s on 16 vCPUs (AMD EPYC).", "Our DFT code, r²SCAN single point (11 atoms, 49 k-points): 6 s on 4 vCPUs (AMD EPYC).", "Our DFT code, HSE06 single point with band energies (11 atoms, 147 k-points, bands at 1 k-point): 1.9 min on 16 vCPUs (AMD EPYC).", "Our DFT code, r²SCAN single point with band energies (11 atoms, 144 k-points, bands at 4 k-points): 11 s on 4 vCPUs (AMD EPYC).", "Our DFT code, r²SCAN DFPT Γ-point phonons, permittivity and Born charges with their ground state (11 atoms, 128 k-points, 512-point k-mesh for the field's response in a reduced basis, 1,536-point k-mesh for the sum of the electric susceptibility): 7.8 min on 16 vCPUs (AMD EPYC).", "pydefect, finite-size charge corrections, 16 runs: 2 to 3 s each on 4 vCPUs (Intel Xeon), summing to 33 s.", "Its runs, timed or not, include those on the perfect crystal, and the semilocal search for the defect's structures."]}}